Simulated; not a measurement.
{"formula": "BiPd2F8", "space_group": "C2/m", "property": "band gap", "method": {"name": "HSE06, without phonons or spin–orbit coupling", "program": "dft", "known_error": "In our tests HSE06 left no gap in two magnets that are measured to have one of about 1 eV or more."}, "notes": ["The calculation keeps the crystal's symmetry, so it could miss a gap that needs orbitals or charges to order, or atoms to pair.", "Spin–orbit coupling, which is left out, can open a gap in a partly filled 4d or 5d shell.", "The remaining notes are on the crystal's structure and ground state.", "Without a U, r²SCAN+rVV10 can turn an insulating oxide or halide with moments into a metal.", "r²SCAN+rVV10 can give a metal moments that are too large, or that the real one lacks, and can choose the wrong order."], "values": {"band_gap_eV": 0.0, "sizes_of_the_largest_moments_within_atomic_spheres_μB": {"Pd": 0.31}}, "structure": {"cell": {"a": 9.106, "b": 7.299, "c": 4.884, "beta": 102.49}, "sites": [["Bi", "2a", 0, 0, 0], ["Pd", "4i", 0.3781, 0, 0.7289], ["F", "4i", 0.1596, 0, 0.7095], ["F", "4i", 0.4038, 0, 0.2455], ["F", "8j", 0.1245, 0.23, 0.2613]], "relaxed_in": "r²SCAN+rVV10", "starting_structure": "a calculated one from the Alexandria database"}, "ground_state": {"method": "r²SCAN+rVV10", "program": "dft", "energy_above_hull_meV_per_atom": 118, "band_gap_eV": 0.0, "band_gap_with_spin_orbit_eV": 0.0, "magnetic_order": "antiferromagnetic"}, "run_times": {"this_property": ["HSE06 single point with band energies, 2 runs (11 atoms, 105 k-points, bands at 7 k-points, spin-polarised): 60 to 74 s each on 16 vCPUs (AMD EPYC).", "PBEsol+U single point, 2 runs (11 atoms, 18 k-points, spin-polarised): 7 s each on 4 vCPUs (AMD EPYC).", "PBEsol+U search for the lowest filling of the orbitals (11 atoms, 18 k-points, spin-polarised, light settings): 9 s on 4 vCPUs (AMD EPYC).", "Together these used 37 vCPU-minutes."]}}